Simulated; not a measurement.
{"formula": "Sc2CrF8", "space_group": "C2/m", "property": "surface energy and band edges", "of": {"face": "(1 1 1)", "termination": "F, with F at 0.17 Å and F at 0.28 Å beneath it as cut"}, "method": {"name": "r²SCAN+U (U = 1 eV on Cr) on a slab, with HSE06 for the band edges that are marked so", "program": "dft", "known_error": "Magnets with a gap are untested, and on ten faces of other crystals ionisation energies were on average 0.8 eV too low in r²SCAN and 0.4 eV off in HSE06, and up to 1.7 and 1.1 too low. No slab in those tests had a U."}, "notes": ["The slab was started in the crystal's magnetic order, and no other was tried at the face.", "The moments are sizes, for each element's outermost atoms, however deep those lie. Each is within a sphere whose radius is about 0.4 of its atom's shortest bond, so a change in that bond at the face changes the value by that alone.", "The cut breaks 4.8 Cr–F (2.20 Å) and 4.8 Sc–F (2.14 Å) bonds per nm², for the two new faces together.", "The slab is bare and stoichiometric. A learned potential (PET-OMat) chose its cut and starting positions, from which r²SCAN+U relaxed it, with its middle held. A reconstruction may have been missed.", "The remaining notes are on the crystal's structure and ground state.", "In our tests on five chlorides and bromides, the gap in r²SCAN with a U was up to 1.5 eV too narrow. We have tested no fluoride, whose gap may be several eV too narrow.", "r²SCAN+U can choose the wrong magnetic order, or give one to a crystal that really has none."], "caution": "Some of these results are doubtful; see the notes after them.", "values": {"surface_energy_J_per_m2": 0.28, "ionisation_energy_eV": 5.07, "electron_affinity_eV": 3.18, "ionisation_energy_hse06_eV": 6.0, "electron_affinity_hse06_eV": 2.24, "gap_at_face_eV": 1.9, "tensile_surface_stress_averaged_over_directions_N_per_m": 0.9, "outer_atoms_move_out_from_slab_middle_A": {"F": -0.23}, "moment_within_spheres_of_topmost_atoms_μB": {"Cr": 3.04}, "their_moment_within_spheres_in_the_crystal_μB": {"Cr": 3.08}}, "structure": {"cell": {"a": 8.572, "b": 6.481, "c": 5.165, "beta": 102.71}, "sites": [["Sc", "4i", 0.3191, 0, 0.5637], ["Cr", "2a", 0, 0, 0], ["F", "4i", 0.1684, 0, 0.8057], ["F", "4i", 0.4399, 0, 0.2612], ["F", "8j", 0.1478, 0.1926, 0.3108]], "relaxed_in": "r²SCAN+U (U = 1 eV on Cr)", "starting_structure": "a calculated one from the Alexandria database", "slab": {"atoms": 66, "thickness_A": 20.2, "surface_cell": {"a": 5.37, "b": 8.08, "gamma": 107.1}}}, "ground_state": {"method": "r²SCAN+U", "program": "dft", "energy_above_hull_meV_per_atom": 37, "magnetic_order": "ferromagnetic", "kind_of_order_is_decided_in_this_method": false}, "notes_on_the_results": {"notes": ["In HSE06 the crystal and the slab may have their open shells in different states, so its band edges are less sure.", "In the slab's middle, the orbitals that have a U started from the crystal's own filling. Near its faces they went on from a thinner slab's, which had started from that too. The free atoms were slightly shaken. Some or all of the outer Cr ions ended in another filling than the crystal's. The outer ions' other fillings weren't searched, and one may lie lower.", "The remaining notes are on the crystal's structure and ground state.", "The lowest calculated mixture of competing phases rests on the fitted energy of Cr, with which that metal's compounds are usually off by 0.1 eV for each of its atoms, and seldom by over 0.3. Alloys and other metal-rich compounds of Cr are left out in r²SCAN+U, and one of them might lower the mixture.", "The magnetic order is undecided, since the lowest states are too close to rank with confidence.", "The gap depends on the order: in r²SCAN+U and on the same k-points, another state, with opposed spins and no net moment, has a gap that is 0.26 eV wider."]}, "run_times": {"this_property": ["The learned potential PET-OMat, first guess at the structure, which DFT may not use (11 atoms): 10 s on 4 vCPUs (AMD EPYC).", "The learned potential PET-OMat, screening and relaxations of candidate slabs, 3 runs (at most 96 atoms): from 56 s (1 face) to 5.2 min (14 faces) on 16 vCPUs, summing to 7.6 min.", "r²SCAN+U relaxation in a fixed cell, 9 runs (spin-polarised): from 16 s (11 atoms, 96 k-points, 5 steps) to 2.4 min (55 atoms, 6 k-points, cell with vacuum, 6 steps) on 16 vCPUs, summing to 9.3 min.", "r²SCAN+U single point, 3 runs (11 atoms, 96 k-points, spin-polarised): 22 to 23 s each on 4 vCPUs (Intel Xeon), summing to 67 s.", "r²SCAN+U single point, 10 runs (spin-polarised, cell with vacuum): from 20 s (44 atoms, 6 k-points) to 2.0 min (88 atoms, 8 k-points) on 16 vCPUs, summing to 7.2 min.", "r²SCAN+U single point with band energies, 3 runs (spin-polarised, cell with vacuum): from 1.9 min (66 atoms, 12 k-points, bands at 29 k-points) to 2.6 min (88 atoms, 8 k-points, bands at 22 k-points) on 16 vCPUs (AMD EPYC), summing to 6.7 min.", "r²SCAN+U single point with band energies (11 atoms, 50 k-points, bands at 1 k-point, spin-polarised): 12 s on 4 vCPUs (Intel Xeon).", "HSE06 single point with band energies (11 atoms, 50 k-points, bands at 5 k-points, spin-polarised): 13 s on 16 vCPUs (AMD EPYC).", "HSE06 single point, 3 runs (spin-polarised, cell with vacuum): from 15 min (55 atoms, 3 k-points) to 33 min (44 atoms, 6 k-points) on 16 vCPUs, summing to 73 min.", "Together these used 28 vCPU-hours.", "These runs were for 3 cuts of its faces together."]}}